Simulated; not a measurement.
{"formula": "BiInBr6", "space_group": "C2", "property": "band gap", "method": {"name": "HSE06, without phonons or spin–orbit coupling, but for the values that name the coupling", "program": "dft", "known_error": "In our tests on 56 compounds of Tl, Pb or Bi, HSE06 without spin–orbit coupling missed the measured gap by 0.5 eV on average, and was usually too wide."}, "notes": ["HSE06's band edges were sought on its k-mesh, at points where the ground state's bands lie at or near their edges, and where its own levels pointed to a narrower gap. So a place that symmetry doesn't fix is usually taken from those bands, and is only rough.", "The change that spin–orbit coupling makes to the gap is from HSE06 made self-consistent with it.", "In our tests on 16 gaps under 4 eV, HSE06 with the coupling was 0.2 eV narrower than measured on average, and it can be 1 eV narrower in an ionic crystal.", "Coordinates of k are in the reciprocal axes of the conventional cell."], "caution": "The crystal's structure or ground state is in some doubt; see the notes after the results.", "values": {"band_gap_eV": 3.51, "gap_type": "indirect", "valence_top_at": "near k = (0.23, 0.04, 0.2)", "conduction_bottom_at": "near k = (0.61, 0, −0.53)", "least_direct_gap_eV": 3.81, "least_direct_gap_at": "near k = (0.05, 0.3, 0.05)", "band_gap_with_spin_orbit_eV": 2.89, "least_direct_gap_with_spin_orbit_eV": 3.16}, "structure": {"cell": {"a": 6.952, "b": 12.061, "c": 6.727, "beta": 109.81}, "sites": [["Bi", "2a", 0, 0, 0], ["In", "2a", 0, 0.3324, 0], ["Br", "4c", 0.2338, 0.332, 0.7533], ["Br", "4c", 0.2371, 0.176, 0.2549], ["Br", "4c", 0.2389, 0.4893, 0.2514]], "relaxed_in": "r²SCAN+rVV10", "starting_structure": "a calculated one from the Open Quantum Materials Database"}, "ground_state": {"method": "r²SCAN+rVV10", "program": "dft", "energy_above_hull_meV_per_atom": 4, "band_gap_eV": 2.94, "band_gap_with_spin_orbit_eV": 2.43, "magnetic_order": "none"}, "notes_on_the_results": {"notes": ["The remaining notes are on the crystal's structure and ground state.", "Learned potentials relaxed some other structures of this formula and put them higher, and DFT didn't calculate them, so one may still be lower."]}, "run_times": {"this_property": ["HSE06 single point with band energies, 2 runs (8 atoms): 9 s (20 k-points, bands at 5 k-points) and 14 s (36 k-points, bands at 7 k-points) on 16 vCPUs (AMD EPYC).", "HSE06+SOC single point with band energies (8 atoms, 20 k-points, bands at 5 k-points): 1.7 min on 16 vCPUs (AMD EPYC).", "Together these used 33 vCPU-minutes."]}}